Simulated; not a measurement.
{"material": "amorphous Ga₂Hf₂O₇ on InGaAs₂", "family": "amorphous insulators on silicon, germanium and other cubic channels", "design": {"channel": "InGaAs2", "host": "Ga", "guest": "Hf", "share": 0.5, "nitrogen": 0}, "what": "one periodic stack of amorphous Ga₂Hf₂O₇ and InGaAs₂(001), with two interfaces", "formula": "Ga52Hf28In24As40O110", "method": "A stack is periodic, with two abrupt interfaces on InGaAs₂(001), and has no native oxide, interlayer, hydrogen or fixed charge. Both of the channel's faces end in Ga and In. The insulator has just enough extra anions to take the electrons of the faces' cut bonds. The channel is an unstrained, ordered cell of eight atoms, and not a random alloy. The insulator was melted and quenched between the faces by the learned potential PET-MAD, with every mass set to 25 u, under restraints that keep the channel whole, its back bonds free of anions, the anions apart and the film unpolarised. Then r²SCAN relaxed it for up to about eight steps at one k-point, with the channel's inner planes held, and lined up the two sides by the potentials at their atoms. The insulator's edges are medians over 6 cells of the glass alone, which PET-MAD quenched and r²SCAN relaxed. They are from PBE0 with 1/ε∞ of exact exchange, in one snapshot of PET-MAD's zero-point and 300 K vibrations. The channel's edges are HSE06's at r²SCAN's lattice, with the valence edge raised as spin–orbit coupling raises r²SCAN's. The code is our DFT code, but for the channel's lattice and spin–orbit shift and the glass's ε∞, which are VASP's.", "check_against_measurements": {"summary": "This method failed its check, against internal photoemission from one group on 12 channels and photoemission from seven groups on silicon. Between channels, a change in the insulator's conduction edge over the channel's valence edge was 0.68 eV off (root mean square), where 0.5 was allowed and predicting no change gives 0.70. A change of insulator was 0.69 eV off for electrons, against 0.64, and 0.87 for holes, against 0.92. Without silica, both were about twice as far off as predicting no change. Against internal photoemission, the conduction edges of insulators other than silica lay 0.5 eV too low on silicon, on average, and 0.5 eV too high on germanium. Barriers for holes were 0.7 eV too high on average, and Al₂O₃'s and HfO₂'s on silicon 0.9 to 2.3 eV too high. Nine of the alloy channels weren't compared, SiGe among them. The channel's gap, which the barrier for electrons subtracts, is unchecked, as are the density, the permittivity and the bonds.", "properties": {}}, "caveats": ["The potential feels no long-range field, and it sets where the ions near the interface end up, and so the interface's dipole. Melting eight pairs again in r²SCAN moved their mean barriers by up to 0.7 eV, and the standard errors leave that out.", "A stack has a gap if r²SCAN gives it over 0.3 eV at its one k-point. The others are averaged in, and the mean is unsound if they are the majority.", "By our own rule, a cell is partly crystallised if its cations' strongest Bragg peak is over half a perfect crystal's. Glassy ones have 0.15 to 0.4 of it, and some lie between.", "The hybrid's gaps of these glasses can miss those of real films by about 2 eV either way. Silica's is 9.9 eV against a measured 8.9 (Afanas'ev and Stesmans, 2000)."], "against_photoemission": "This very pair wasn't compared. In the check's HfO₂ on InGaAs₂, the insulator's conduction edge over the channel's valence edge is within 0.1 eV of one group's measured value, and the barrier for holes is 0.55 eV above what follows from that group's gap of the insulator. This design may miss by another amount.", "this_stack": {"electron_barrier_ev": 2.025, "hole_barrier_ev": 3.052, "r2scan_gap_at_one_k_point_ev": 1.121}, "mean_of_all_stacks": {"electron_barrier_ev": 2.146, "hole_barrier_ev": 2.93, "percent_with_a_gap": 100.0}, "partly_crystallised": false, "strongest_bragg_peak_of_the_cations": 0.217, "mean_atom_of_the_channel_faces": {"bonds_to_insulator_anions": 2.25, "bonds_to_insulator_cations": 0.25, "bonds_along_the_face": 0.0, "share_with_under_four_bonds": 0.0}, "largest_force_left_ev_angstrom": 0.336, "quench_ps": 13.8, "structure_from_learned_potential": {"lattice_angstrom": [[11.782, 0.0, 0.0], [0.0, 11.782, 0.0], [0.0, 0.0, 32.435]], "sites_fractional": [["Ga", 0.009, 0.9897, 0.4487], ["In", 0.2069, 0.2304, 0.4577], ["Ga", 0.0029, 0.5524, 0.4607], ["In", 0.2462, 0.737, 0.4519], ["Ga", 0.4972, 0.0356, 0.4576], ["In", 0.7324, 0.23, 0.4473], ["Ga", 0.5406, 0.5338, 0.4481], ["In", 0.767, 0.7999, 0.4564], ["As", 0.1019, 0.3861, 0.4132], ["As", 0.3801, 0.1493, 0.4103], ["As", 0.1283, 0.8722, 0.4045], ["As", 0.3906, 0.6256, 0.4082], ["As", 0.6197, 0.3791, 0.4064], ["As", 0.8929, 0.1256, 0.4077], ["As", 0.6083, 0.896, 0.4122], ["As", 0.8852, 0.6513, 0.4106], ["Ga", 0.0028, 0.2583, 0.3635], ["In", 0.2613, 0.01, 0.3635], ["Ga", 0.0059, 0.753, 0.3618], ["In", 0.2466, 0.4935, 0.3649], ["Ga", 0.4991, 0.2552, 0.3621], ["In", 0.751, 0.0022, 0.3635], ["Ga", 0.5055, 0.7586, 0.3645], ["In", 0.761, 0.5098, 0.3645], ["As", 0.1151, 0.125, 0.3178], ["As", 0.385, 0.375, 0.3178], ["As", 0.1151, 0.625, 0.3178], ["As", 0.385, 0.875, 0.3178], ["As", 0.6151, 0.125, 0.3178], ["As", 0.885, 0.375, 0.3178], ["As", 0.6151, 0.625, 0.3178], ["As", 0.885, 0.875, 0.3178], ["Ga", 0.0, 0.0, 0.2724], ["In", 0.25, 0.25, 0.2724], ["Ga", 0.0, 0.5, 0.2724], ["In", 0.25, 0.75, 0.2724], ["Ga", 0.5, 0.0, 0.2724], ["In", 0.75, 0.25, 0.2724], ["Ga", 0.5, 0.5, 0.2724], ["In", 0.75, 0.75, 0.2724], ["As", 0.1151, 0.375, 0.227], ["As", 0.385, 0.125, 0.227], ["As", 0.1151, 0.875, 0.227], ["As", 0.385, 0.625, 0.227], ["As", 0.6151, 0.375, 0.227], ["As", 0.885, 0.125, 0.227], ["As", 0.6151, 0.875, 0.227], ["As", 0.885, 0.625, 0.227], ["Ga", 0.0, 0.25, 0.1816], ["In", 0.25, 0.0, 0.1816], ["Ga", 0.0, 0.75, 0.1816], ["In", 0.25, 0.5, 0.1816], ["Ga", 0.5, 0.25, 0.1816], ["In", 0.75, 0.0, 0.1816], ["Ga", 0.5, 0.75, 0.1816], ["In", 0.75, 0.5, 0.1816], ["As", 0.1151, 0.125, 0.1362], ["As", 0.385, 0.375, 0.1362], ["As", 0.1151, 0.625, 0.1362], ["As", 0.385, 0.875, 0.1362], ["As", 0.6151, 0.125, 0.1362], ["As", 0.885, 0.375, 0.1362], ["As", 0.6151, 0.625, 0.1362], ["As", 0.885, 0.875, 0.1362], ["Ga", 0.0075, 0.9984, 0.0897], ["In", 0.244, 0.2517, 0.0877], ["Ga", 0.0011, 0.5029, 0.09], ["In", 0.2443, 0.7537, 0.0893], ["Ga", 0.4999, 0.0008, 0.0903], ["In", 0.7506, 0.2487, 0.0902], ["Ga", 0.4967, 0.5035, 0.0923], ["In", 0.7515, 0.7478, 0.09], ["As", 0.1139, 0.3866, 0.0402], ["As", 0.3818, 0.1181, 0.0422], ["As", 0.13, 0.8822, 0.0357], ["As", 0.3761, 0.6229, 0.0458], ["As", 0.623, 0.3919, 0.0511], ["As", 0.8907, 0.1198, 0.0465], ["As", 0.6165, 0.8748, 0.044], ["As", 0.886, 0.6233, 0.0438], ["Ga", 0.9748, 0.2705, 0.002], ["In", 0.3197, 0.956, 0.9865], ["Ga", 0.9857, 0.766, 1.0], ["In", 0.2648, 0.4949, 0.9907], ["Ga", 0.5003, 0.2677, 0.011], ["In", 0.7691, 0.9836, 0.0006], ["Ga", 0.5129, 0.7282, 0.0035], ["In", 0.7562, 0.4993, 0.9935], ["O", 0.0861, 0.9, 0.5328], ["O", 0.9725, 0.7116, 0.554], ["O", 0.1178, 0.6453, 0.4854], ["O", 0.197, 0.1748, 0.6675], ["O", 0.4112, 0.3835, 0.9809], ["Hf", 0.3635, 0.3233, 0.8222], ["O", 0.9552, 0.079, 0.705], ["O", 0.7757, 0.0813, 0.9456], ["O", 0.0681, 0.8433, 0.8239], ["O", 0.4161, 0.1707, 0.854], ["Hf", 0.3431, 0.9151, 0.7122], ["O", 0.5038, 0.3974, 0.8328], ["O", 0.1797, 0.2414, 0.5938], ["Hf", 0.2418, 0.0014, 0.5177], ["Ga", 0.161, 0.0929, 0.8249], ["O", 0.8996, 0.5076, 0.8206], ["O", 0.2064, 0.0265, 0.7249], ["O", 0.6949, 0.2726, 0.5806], ["O", 0.7714, 0.3002, 0.6604], ["Hf", 0.0609, 0.2937, 0.7825], ["O", 0.7015, 0.7475, 0.7293], ["Ga", 0.9761, 0.6065, 0.596], ["O", 0.3065, 0.7826, 0.8755], ["O", 0.8003, 0.0761, 0.8456], ["Hf", 0.0263, 0.226, 0.8985], ["Ga", 0.0941, 0.0572, 0.685], ["O", 0.8274, 0.5703, 0.938], ["O", 0.2756, 0.7959, 0.5136], ["O", 0.7142, 0.6354, 0.662], ["Hf", 0.8384, 0.7453, 0.921], ["Hf", 0.7948, 0.157, 0.7897], ["Hf", 0.0217, 0.64, 0.7112], ["O", 0.5474, 0.7559, 0.5338], ["Hf", 0.2508, 0.8739, 0.6175], ["O", 0.1271, 0.0702, 0.475], ["O", 0.0176, 0.7164, 0.9462], ["Hf", 0.9307, 0.9514, 0.8284], ["O", 0.7028, 0.485, 0.7505], ["O", 0.6529, 0.6431, 0.4603], ["O", 0.0302, 0.3571, 0.6477], ["O", 0.6014, 0.1909, 0.9795], ["Hf", 0.1797, 0.3906, 0.6764], ["O", 0.4923, 0.7037, 0.8639], ["Hf", 0.8139, 0.1065, 0.6731], ["O", 0.6213, 0.1138, 0.4816], ["Hf", 0.7202, 0.2533, 0.944], ["Hf", 0.6962, 0.1371, 0.54], ["O", 0.0406, 0.4729, 0.9019], ["Ga", 0.5891, 0.5591, 0.6407], ["O", 0.3416, 0.9995, 0.6505], ["O", 0.3092, 0.6382, 0.8109], ["O", 0.3851, 0.6142, 0.5671], ["Ga", 0.6372, 0.3608, 0.8545], ["O", 0.7556, 0.8106, 0.526], ["Ga", 0.099, 0.6187, 0.9151], ["O", 0.3883, 0.9706, 0.4895], ["O", 0.5828, 0.0182, 0.562], ["O", 0.6365, 0.8657, 0.6146], ["O", 0.1165, 0.457, 0.7918], ["O", 0.1475, 0.5224, 0.7119], ["O", 0.2786, 0.4372, 0.8589], ["O", 0.7637, 0.2799, 0.507], ["O", 0.5115, 0.9072, 0.6836], ["Ga", 0.8362, 0.0313, 0.8992], ["O", 0.8637, 0.8041, 0.8046], ["O", 0.2291, 0.2069, 0.7914], ["O", 0.5592, 0.4424, 0.6754], ["Hf", 0.3396, 0.6051, 0.8724], ["O", 0.2023, 0.7281, 0.5866], ["Hf", 0.8688, 0.4842, 0.8865], ["Ga", 0.4675, 0.4802, 0.5571], ["Hf", 0.8001, 0.3962, 0.5513], ["O", 0.8604, 0.8836, 0.8837], ["O", 0.2878, 0.7831, 0.6723], ["Ga", 0.2504, 0.5599, 0.589], ["Ga", 0.8809, 0.4128, 0.6552], ["O", 0.7362, 0.3129, 0.8146], ["O", 0.6339, 0.2295, 0.8868], ["O", 0.0196, 0.1074, 0.8033], ["O", 0.3163, 0.8403, 0.7647], ["Ga", 0.3165, 0.0718, 0.8803], ["O", 0.0537, 0.3157, 0.8451], ["Ga", 0.6367, 0.6341, 0.5162], ["Hf", 0.9098, 0.889, 0.5449], ["O", 0.1891, 0.1638, 0.8769], ["O", 0.444, 0.1725, 0.6157], ["O", 0.9099, 0.8991, 0.4772], ["Hf", 0.235, 0.8005, 0.8163], ["Ga", 0.3972, 0.7615, 0.5493], ["Ga", 0.0527, 0.4154, 0.5347], ["O", 0.0169, 0.6771, 0.6455], ["O", 0.1327, 0.6304, 0.8573], ["O", 0.4156, 0.0627, 0.7321], ["O", 0.1365, 0.2928, 0.727], ["O", 0.3456, 0.9802, 0.9233], ["O", 0.8707, 0.4897, 0.6045], ["Ga", 0.5169, 0.4793, 0.9578], ["O", 0.1034, 0.5198, 0.5741], ["Ga", 0.2865, 0.1368, 0.6207], ["Hf", 0.2831, 0.1864, 0.7306], ["O", 0.4984, 0.6816, 0.6516], ["Ga", 0.121, 0.7417, 0.5347], ["O", 0.2461, 0.583, 0.9325], ["O", 0.441, 0.8183, 0.9633], ["Ga", 0.2379, 0.5531, 0.767], ["Hf", 0.4564, 0.4061, 0.725], ["Hf", 0.837, 0.8458, 0.7413], ["Hf", 0.6414, 0.804, 0.6717], ["Ga", 0.8088, 0.4249, 0.7845], ["O", 0.4427, 0.2576, 0.7647], ["Ga", 0.6383, 0.8683, 0.558], ["O", 0.9599, 0.3121, 0.5617], ["O", 0.2708, 0.528, 0.6438], ["O", 0.8462, 0.9922, 0.7743], ["O", 0.114, 0.6768, 0.768], ["O", 0.7656, 0.929, 0.6885], ["O", 0.7304, 0.1457, 0.7307], ["Hf", 0.6052, 0.2874, 0.6398], ["Hf", 0.5589, 0.1441, 0.7427], ["Ga", 0.5662, 0.1132, 0.8555], ["O", 0.857, 0.8405, 0.9755], ["Hf", 0.4597, 0.8448, 0.9006], ["O", 0.697, 0.5029, 0.8684], ["Hf", 0.9741, 0.6748, 0.8129], ["O", 0.9248, 0.1363, 0.627], ["Hf", 0.512, 0.0062, 0.6241], ["O", 0.4734, 0.5359, 0.9081], ["O", 0.2968, 0.1695, 0.5143], ["O", 0.6513, 0.4086, 0.9467], ["Ga", 0.7611, 0.5943, 0.7177], ["O", 0.7301, 0.5413, 0.5421], ["O", 0.8346, 0.3275, 0.9859], ["O", 0.17, 0.3536, 0.5075], ["O", 0.5893, 0.6035, 0.9827], ["O", 0.3354, 0.407, 0.5689], ["O", 0.9716, 0.8133, 0.7042], ["O", 0.3315, 0.424, 0.7725], ["O", 0.4084, 0.8685, 0.5906], ["O", 0.5705, 0.4527, 0.5986], ["O", 0.5199, 0.5145, 0.5056], ["O", 0.9103, 0.6609, 0.8727], ["O", 0.54, 0.9721, 0.8759], ["Ga", 0.3577, 0.6402, 0.6728], ["O", 0.8992, 0.5187, 0.696], ["O", 0.3352, 0.3265, 0.6932], ["O", 0.6451, 0.1085, 0.6439], ["Ga", 0.1233, 0.4613, 0.8502], ["O", 0.0563, 0.2332, 0.9567], ["O", 0.8643, 0.3111, 0.9005], ["Ga", 0.0217, 0.2393, 0.607], ["O", 0.1071, 0.9347, 0.6476], ["O", 0.8256, 0.04, 0.5429], ["Ga", 0.9824, 0.8361, 0.647], ["O", 0.3789, 0.5657, 0.7211], ["O", 0.6686, 0.7418, 0.913], ["O", 0.5461, 0.2541, 0.6977], ["O", 0.2606, 0.9781, 0.8351], ["O", 0.2429, 0.0216, 0.5797], ["Ga", 0.604, 0.6167, 0.8886], ["O", 0.8939, 0.8791, 0.6057], ["O", 0.9858, 0.0668, 0.8876], ["O", 0.6187, 0.1211, 0.8008], ["O", 0.8985, 0.2958, 0.7668], ["O", 0.9368, 0.474, 0.5041], ["Ga", 0.2602, 0.2875, 0.5475], ["O", 0.8941, 0.6578, 0.7527]]}, "structure_after_r2scan": {"lattice_angstrom": [[11.782, 0.0, 0.0], [0.0, 11.782, 0.0], [0.0, 0.0, 32.435]], "sites_fractional": [["Ga", 0.999, 0.98, 0.4502], ["In", 0.1969, 0.2157, 0.4608], ["Ga", 0.0152, 0.5404, 0.457], ["In", 0.2497, 0.7409, 0.4537], ["Ga", 0.4873, 0.0225, 0.4547], ["In", 0.7265, 0.2319, 0.456], ["Ga", 0.5329, 0.5265, 0.4474], ["In", 0.7598, 0.7819, 0.4586], ["As", 0.1096, 0.3793, 0.4128], ["As", 0.3751, 0.1489, 0.4111], ["As", 0.1241, 0.8691, 0.4054], ["As", 0.3887, 0.6274, 0.4079], ["As", 0.6198, 0.3729, 0.4079], ["As", 0.8863, 0.1281, 0.4123], ["As", 0.6076, 0.8865, 0.4124], ["As", 0.887, 0.6451, 0.4109], ["Ga", 0.0003, 0.2553, 0.3646], ["In", 0.2581, 0.0077, 0.3645], ["Ga", 0.0024, 0.7506, 0.362], ["In", 0.2479, 0.4938, 0.3648], ["Ga", 0.4977, 0.2527, 0.3628], ["In", 0.75, 0.0021, 0.3653], ["Ga", 0.5056, 0.7568, 0.3639], ["In", 0.7597, 0.5072, 0.3655], ["As", 0.1151, 0.125, 0.3178], ["As", 0.385, 0.375, 0.3178], ["As", 0.1151, 0.625, 0.3178], ["As", 0.385, 0.875, 0.3178], ["As", 0.6151, 0.125, 0.3178], ["As", 0.885, 0.375, 0.3178], ["As", 0.6151, 0.625, 0.3178], ["As", 0.885, 0.875, 0.3178], ["Ga", 0.0, 0.0, 0.2724], ["In", 0.25, 0.25, 0.2724], ["Ga", 0.0, 0.5, 0.2724], ["In", 0.25, 0.75, 0.2724], ["Ga", 0.5, 0.0, 0.2724], ["In", 0.75, 0.25, 0.2724], ["Ga", 0.5, 0.5, 0.2724], ["In", 0.75, 0.75, 0.2724], ["As", 0.1151, 0.375, 0.227], ["As", 0.385, 0.125, 0.227], ["As", 0.1151, 0.875, 0.227], ["As", 0.385, 0.625, 0.227], ["As", 0.6151, 0.375, 0.227], ["As", 0.885, 0.125, 0.227], ["As", 0.6151, 0.875, 0.227], ["As", 0.885, 0.625, 0.227], ["Ga", 0.0, 0.25, 0.1816], ["In", 0.25, 0.0, 0.1816], ["Ga", 0.0, 0.75, 0.1816], ["In", 0.25, 0.5, 0.1816], ["Ga", 0.5, 0.25, 0.1816], ["In", 0.75, 0.0, 0.1816], ["Ga", 0.5, 0.75, 0.1816], ["In", 0.75, 0.5, 0.1816], ["As", 0.1151, 0.125, 0.1362], ["As", 0.385, 0.375, 0.1362], ["As", 0.1151, 0.625, 0.1362], ["As", 0.385, 0.875, 0.1362], ["As", 0.6151, 0.125, 0.1362], ["As", 0.885, 0.375, 0.1362], ["As", 0.6151, 0.625, 0.1362], ["As", 0.885, 0.875, 0.1362], ["Ga", 0.0096, 0.9946, 0.0897], ["In", 0.2458, 0.2481, 0.0877], ["Ga", 0.0023, 0.5007, 0.0904], ["In", 0.2434, 0.7531, 0.0887], ["Ga", 0.4994, 0.9987, 0.0904], ["In", 0.7546, 0.2433, 0.091], ["Ga", 0.4974, 0.5015, 0.0924], ["In", 0.7537, 0.7448, 0.0902], ["As", 0.1108, 0.3791, 0.0407], ["As", 0.3759, 0.1062, 0.0419], ["As", 0.1284, 0.8772, 0.0336], ["As", 0.3711, 0.6135, 0.0464], ["As", 0.6198, 0.3811, 0.0525], ["As", 0.888, 0.1099, 0.0467], ["As", 0.6113, 0.8654, 0.0449], ["As", 0.8841, 0.6152, 0.044], ["Ga", 0.9721, 0.2589, 0.0028], ["In", 0.3225, 0.9374, 0.9852], ["Ga", 0.9815, 0.7564, 0.9996], ["In", 0.262, 0.4821, 0.9912], ["Ga", 0.497, 0.2542, 0.013], ["In", 0.7637, 0.9714, 0.0021], ["Ga", 0.511, 0.7138, 0.0049], ["In", 0.7518, 0.4841, 0.9959], ["O", 0.0791, 0.885, 0.5335], ["O", 0.9634, 0.6996, 0.5539], ["O", 0.1209, 0.6402, 0.484], ["O", 0.1791, 0.1419, 0.671], ["O", 0.4074, 0.3708, 0.9832], ["Hf", 0.3539, 0.2956, 0.824], ["O", 0.9407, 0.0289, 0.7055], ["O", 0.7692, 0.0649, 0.9468], ["O", 0.0558, 0.8184, 0.825], ["O", 0.4108, 0.143, 0.8533], ["Hf", 0.3305, 0.8848, 0.7144], ["O", 0.494, 0.3708, 0.8341], ["O", 0.1527, 0.2178, 0.5991], ["Hf", 0.2336, 0.9841, 0.5185], ["Ga", 0.1436, 0.068, 0.8273], ["O", 0.8904, 0.4815, 0.8233], ["O", 0.1938, 0.9948, 0.7293], ["O", 0.6342, 0.2226, 0.5847], ["O", 0.7298, 0.3291, 0.6432], ["Hf", 0.0521, 0.2756, 0.7849], ["O", 0.6877, 0.7121, 0.7326], ["Ga", 0.9658, 0.591, 0.5944], ["O", 0.305, 0.7587, 0.876], ["O", 0.7861, 0.0518, 0.8464], ["Hf", 0.0208, 0.2019, 0.9005], ["Ga", 0.0837, 0.0214, 0.6888], ["O", 0.8173, 0.5529, 0.9396], ["O", 0.2739, 0.7842, 0.5175], ["O", 0.6855, 0.5911, 0.6669], ["Hf", 0.827, 0.7261, 0.9226], ["Hf", 0.7896, 0.13, 0.7897], ["Hf", 0.0117, 0.6145, 0.7125], ["O", 0.5437, 0.7209, 0.5415], ["Hf", 0.2342, 0.8436, 0.6188], ["O", 0.118, 0.0567, 0.4776], ["O", 0.0091, 0.7018, 0.9461], ["Hf", 0.916, 0.9221, 0.8298], ["O", 0.6896, 0.4561, 0.7545], ["O", 0.6442, 0.6328, 0.4636], ["O", 0.0044, 0.3355, 0.6513], ["O", 0.6016, 0.175, 0.9835], ["Hf", 0.1603, 0.3573, 0.6772], ["O", 0.4887, 0.678, 0.8613], ["Hf", 0.7964, 0.0497, 0.6764], ["O", 0.6082, 0.0981, 0.4822], ["Hf", 0.7155, 0.2368, 0.9455], ["Hf", 0.673, 0.1077, 0.541], ["O", 0.0333, 0.4571, 0.9036], ["Ga", 0.5654, 0.5211, 0.6402], ["O", 0.324, 0.9667, 0.6532], ["O", 0.3012, 0.6126, 0.8122], ["O", 0.3655, 0.5873, 0.5677], ["Ga", 0.6279, 0.3348, 0.856], ["O", 0.7489, 0.795, 0.529], ["Ga", 0.0915, 0.6036, 0.9155], ["O", 0.3718, 0.9555, 0.4838], ["O", 0.5688, 0.985, 0.5674], ["O", 0.6252, 0.8353, 0.6201], ["O", 0.1062, 0.4378, 0.7941], ["O", 0.128, 0.4893, 0.7121], ["O", 0.2718, 0.413, 0.861], ["O", 0.7346, 0.2647, 0.5184], ["O", 0.4936, 0.8669, 0.687], ["Ga", 0.8245, 0.013, 0.8998], ["O", 0.8511, 0.7742, 0.8078], ["O", 0.2129, 0.1817, 0.7943], ["O", 0.4912, 0.4051, 0.6651], ["Hf", 0.3361, 0.5825, 0.873], ["O", 0.1851, 0.7008, 0.5872], ["Hf", 0.8614, 0.463, 0.8889], ["Ga", 0.4465, 0.4568, 0.5543], ["Hf", 0.7453, 0.3696, 0.5705], ["O", 0.8456, 0.8633, 0.8855], ["O", 0.2692, 0.7536, 0.6744], ["Ga", 0.2291, 0.53, 0.5885], ["Ga", 0.8614, 0.4086, 0.6546], ["O", 0.7283, 0.2838, 0.8171], ["O", 0.6253, 0.2044, 0.8887], ["O", 0.0016, 0.0836, 0.8055], ["O", 0.3123, 0.8154, 0.768], ["Ga", 0.3102, 0.0442, 0.8792], ["O", 0.0496, 0.2932, 0.848], ["Ga", 0.6306, 0.602, 0.5187], ["Hf", 0.901, 0.8756, 0.5462], ["O", 0.1816, 0.1362, 0.879], ["O", 0.4235, 0.1434, 0.6227], ["O", 0.901, 0.8874, 0.4789], ["Hf", 0.2252, 0.775, 0.8182], ["Ga", 0.3907, 0.7346, 0.5527], ["Ga", 0.0107, 0.3914, 0.534], ["O", 0.0029, 0.6535, 0.6464], ["O", 0.1222, 0.6117, 0.8576], ["O", 0.4067, 0.0402, 0.7269], ["O", 0.1214, 0.2638, 0.7292], ["O", 0.3511, 0.9581, 0.9222], ["O", 0.8518, 0.4898, 0.6061], ["Ga", 0.5142, 0.465, 0.96], ["O", 0.0816, 0.493, 0.5729], ["Ga", 0.2659, 0.1065, 0.6238], ["Hf", 0.2691, 0.1562, 0.7337], ["O", 0.4785, 0.6475, 0.6529], ["Ga", 0.1127, 0.7263, 0.5341], ["O", 0.2391, 0.5676, 0.9325], ["O", 0.442, 0.801, 0.9636], ["Ga", 0.2303, 0.5308, 0.7679], ["Hf", 0.4361, 0.3783, 0.7266], ["Hf", 0.8243, 0.8108, 0.7445], ["Hf", 0.6192, 0.7602, 0.6749], ["Ga", 0.7985, 0.3977, 0.7876], ["O", 0.4233, 0.2244, 0.7653], ["Ga", 0.6322, 0.8383, 0.5633], ["O", 0.9194, 0.3001, 0.5675], ["O", 0.2477, 0.4976, 0.6438], ["O", 0.8313, 0.9604, 0.776], ["O", 0.1089, 0.6537, 0.7682], ["O", 0.7487, 0.8852, 0.6909], ["O", 0.7271, 0.1162, 0.7302], ["Hf", 0.5691, 0.2508, 0.6426], ["Hf", 0.5509, 0.1198, 0.741], ["Ga", 0.5633, 0.0886, 0.8546], ["O", 0.8482, 0.8251, 0.9761], ["Hf", 0.4657, 0.8189, 0.9], ["O", 0.6897, 0.4772, 0.8692], ["Hf", 0.9669, 0.6486, 0.815], ["O", 0.8864, 0.1252, 0.6319], ["Hf", 0.4929, 0.9706, 0.629], ["O", 0.4683, 0.5198, 0.9103], ["O", 0.2866, 0.1509, 0.5193], ["O", 0.6448, 0.3899, 0.9477], ["Ga", 0.7463, 0.5636, 0.7214], ["O", 0.7321, 0.5073, 0.539], ["O", 0.8312, 0.3146, 0.9868], ["O", 0.1303, 0.3128, 0.5125], ["O", 0.5867, 0.5873, 0.9856], ["O", 0.3152, 0.3828, 0.5681], ["O", 0.9579, 0.7854, 0.7063], ["O", 0.3191, 0.3967, 0.7746], ["O", 0.3965, 0.8372, 0.5954], ["O", 0.5696, 0.4418, 0.5903], ["O", 0.5069, 0.4951, 0.5043], ["O", 0.8994, 0.6399, 0.8746], ["O", 0.5412, 0.9451, 0.8736], ["Ga", 0.3352, 0.608, 0.6729], ["O", 0.883, 0.4982, 0.6993], ["O", 0.3176, 0.2931, 0.6958], ["O", 0.6148, 0.0786, 0.6574], ["Ga", 0.1175, 0.4397, 0.8526], ["O", 0.054, 0.2162, 0.9582], ["O", 0.8592, 0.2896, 0.9023], ["Ga", 0.9895, 0.2209, 0.6101], ["O", 0.094, 0.9061, 0.6491], ["O", 0.8124, 0.0229, 0.5457], ["Ga", 0.9664, 0.8101, 0.6489], ["O", 0.3562, 0.5402, 0.7229], ["O", 0.654, 0.7234, 0.9133], ["O", 0.5599, 0.2564, 0.7075], ["O", 0.2457, 0.9534, 0.8358], ["O", 0.2335, 0.9958, 0.582], ["Ga", 0.5984, 0.5939, 0.8875], ["O", 0.882, 0.867, 0.6084], ["O", 0.975, 0.0445, 0.8897], ["O", 0.6101, 0.0978, 0.7989], ["O", 0.8899, 0.2721, 0.7687], ["O", 0.9352, 0.4611, 0.494], ["Ga", 0.2295, 0.2628, 0.5518], ["O", 0.8879, 0.6319, 0.756]]}, "definitions": "The barrier for holes is the channel's valence edge less the insulator's, and that for electrons is the insulator's conduction edge less the channel's. By our own rule, the glass's valence edge passes over one filled level for every 20 anions, which in oxides usually puts it 0.2 to 0.7 eV under the highest, and with nitrogen can put it further. Its conduction edge passes over up to as many empty levels that are spread over fewer than ten atoms.", "run_times": ["r²SCAN and HSE06 on the channel's crystal in our DFT code (8 atoms): 279 s on 16 vCPUs (AMD EPYC).", "melt, quench and vibrations of the glass with PET-MAD, 6 runs (110 atoms): 1,076 to 1,685 s each on 4 vCPUs (Intel Xeon).", "r²SCAN relaxation of the glass in our DFT code, 6 runs (110 atoms): 216 to 539 s each on 16 vCPUs (AMD EPYC).", "levels of the glass in our DFT code, once with HSE06 and twice with dielectric-dependent PBE0, 6 runs (110 atoms): 463 to 854 s each on 16 vCPUs (AMD EPYC, Intel Xeon).", "melt and quench of the insulator on the channel with PET-MAD, 10 runs (254 atoms): 666 to 1,337 s each on 16 vCPUs (AMD EPYC, Intel Xeon).", "r²SCAN relaxation of the stack in our DFT code, 10 runs (254 atoms): 360 to 1,750 s each on 16 vCPUs (AMD EPYC, Intel Xeon)."]}